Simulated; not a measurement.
{"formula": "K2(NO2)(NO3)", "space_group": "P1", "property": "band gap", "method": {"name": "HSE06, without phonons or spin–orbit coupling, but for the values that name the coupling", "program": "dft", "known_error": "In our tests on crystals other than halides to which it gave 4 to 6 eV, HSE06 missed 14 measured band gaps by 0.4 eV on average, nearly always too narrow, and 28 edges of absorption by as much, either way."}, "notes": ["The nitrite ion also absorbs light near 3.5 eV, by an excitation within the ion, which a band gap leaves out (in water at 354 nm: Holliman et al., 2017, Sci. Rep. 7, 11105).", "HSE06's band edges were sought on its k-mesh, at points where the ground state's bands lie at or near their edges, and where its own levels pointed to a narrower gap. So a place that symmetry doesn't fix is usually taken from those bands, and is only rough.", "Coordinates of k are in the reciprocal axes of the conventional cell."], "structure": {"cell": {"a": 4.494, "b": 5.19, "c": 6.708, "alpha": 89.55, "beta": 106.12, "gamma": 94.23}, "sites": [["K", "1a", 0, 0, 0], ["K", "1a", 0.1632, 0.5308, 0.5158], ["N", "1a", 0.5041, 0.4641, 0.0081], ["N", "1a", 0.581, 0.0433, 0.5329], ["O", "1a", 0.3149, 0.041, 0.4076], ["O", "1a", 0.429, 0.6841, 0.9404], ["O", "1a", 0.7025, 0.248, 0.6289], ["O", "1a", 0.7199, 0.8408, 0.566], ["O", "1a", 0.7752, 0.457, 0.1243]], "relaxed_in": "r²SCAN", "starting_structure": "a calculated one from the Alexandria database"}, "values": {"band_gap_eV": 4.3, "gap_type": "indirect, but nearly direct", "valence_top_at": "zone-boundary point k = (0, 0.5, −0.5)", "conduction_bottom_at": "near k = (0.44, 0.17, 0.17)", "least_direct_gap_eV": 4.32, "least_direct_gap_at": "near k = (0.44, 0.17, 0.17)", "band_gap_with_spin_orbit_eV": 4.3}, "ground_state": {"method": "r²SCAN", "program": "dft", "energy_above_hull_meV_per_atom": 17, "band_gap_eV": 2.9, "magnetic_order": "none"}, "notes_on_the_results": {"notes": ["Spin–orbit coupling doesn't change the gap in r²SCAN on this structure, and so is taken not to change HSE06's."]}, "run_times": {"this_property": ["HSE06 single point with band energies (9 atoms, 75 k-points, bands at 11 k-points): 15 s on 16 vCPUs (Intel Xeon Platinum 8488C).", "r²SCAN+SOC single point with band energies (9 atoms, 72 k-points, with a search for the band edges over many further k-points): 13 s on 16 vCPUs (AMD EPYC).", "Together these used 7.5 vCPU-minutes.", "Of these, the runs added for a study of the band edges with spin–orbit coupling (methods run: r²SCAN+SOC) used 3.5 vCPU-minutes.", "A calculation may also rest on runs that weren't added for it."]}}